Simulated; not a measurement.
{"formula": "La4MgGe2", "space_group": "Cc", "property": "relaxed structure and formation energy", "method": {"name": "r²SCAN", "program": "dft", "known_error": "On alloys and other crystals with few anions or none in our tests, it missed measured formation enthalpies by 0.05 eV per atom and volumes by 1.5% on average. Its competing phases and elements may have used any of our builds. Put on one zero, their energies agreed within 0.13 meV per atom in nine of ten, but about one magnetic run in fifty ended in another state."}, "notes": ["The hull is built from a list of measured and predicted phases of these elements, in the same method. Most of those were relaxed by a learned potential and then loosely by DFT, which in a few left the potential's cell as it was.", "The states at the Fermi level are averaged over about 0.1 eV.", "A label such as La1 counts that element's sites, in the structure's order.", "The formation energy is relative to double hcp La, hcp Mg and diamond Ge.", "Our list of phases has no other structure of this formula, so none was compared."], "values": {"formation_energy_eV_per_atom": -0.576, "energy_above_hull_meV_per_atom": 112, "cohesive_energy_eV_per_atom": 4.17, "band_gap_eV": 0.0, "states_at_fermi_level_per_eV_per_atom": 0.76, "unenhanced_sommerfeld_coefficient_mJ_per_K2_per_mol_of_atoms": 1.8, "density_g_per_cm3": 5.68, "volume_Å3_per_atom": 30.27, "magnetic_order": "none", "dimensions_of_bonding": 3, "is_polar": true, "nearest_neighbours_Å": {"Mg–Ge": 2.89, "La–Ge": 3.06}, "neighbours": {"La1": "4 Ge at 3.09 to 3.30 Å, 2 Mg at 3.19 and 3.38 Å and 5 La (2 at 3.39 to 3.45 and 3 at 3.91 to 4.09 Å)", "La2": "4 Ge at 3.06 to 3.35 Å, 2 Mg at 3.20 and 3.42 Å and 4 La at 3.69 to 3.91 Å", "La3": "4 Ge (1 at 3.17, 2 at 3.25 and 1 at 3.29 Å), 1 Mg at 3.38 Å and 4 La at 3.45 to 3.80 Å", "La4": "3 Ge (1 at 3.12, 1 at 3.18 and 1 at 3.38 Å), 7 La at 3.39 to 4.20 Å and 2 Mg at 3.40 and 3.83 Å", "Mg": "1 Ge at 2.89 Å and 7 La (6 at 3.19 to 3.42 and 1 at 3.83 Å)", "Ge1": "1 Mg at 2.89 Å and 7 La at 3.16 to 3.35 Å", "Ge2": "8 La at 3.06 to 3.38 Å"}, "lowest_mixture_of_other_formulas": [{"formula": "La4Ge3", "space_group": "I-43d", "share_of_atoms": 0.556, "formation_energy_eV_per_atom": -0.974, "structure_is_by_analogy": true}, {"formula": "LaMg", "space_group": "Pm-3m", "share_of_atoms": 0.286, "formation_energy_eV_per_atom": -0.125, "structure_is_from": "the Materials Project"}, {"formula": "La7Ge3", "space_group": "P6_3mc", "share_of_atoms": 0.159, "formation_energy_eV_per_atom": -0.696, "structure_is_from": "Alexandria"}], "energy_above_that_mixture_meV_per_atom": 112}, "structure": {"cell": {"a": 9.734, "b": 12.041, "c": 8.538, "beta": 122.13}, "sites": [["La", "4a", 0, 0.0382, 0], ["La", "4a", 0.0338, 0.4017, 0.226], ["La", "4a", 0.27, 0.3165, 0.7321], ["La", "4a", 0.4049, 0.2179, 0.2669], ["Mg", "4a", 0.284, 0.0564, 0.8886], ["Ge", "4a", 0.1539, 0.1601, 0.3851], ["Ge", "4a", 0.2363, 0.4358, 0.0519]], "relaxed_in": "r²SCAN", "before_relaxation": {"source": "a calculated one from the Alexandria database", "space_group": "Cc", "cell": {"a": 9.668, "b": 12.1, "c": 8.55, "beta": 122.61}, "sites": [["La", "4a", 0, 0.0408, 0], ["La", "4a", 0.0346, 0.3998, 0.2259], ["La", "4a", 0.2693, 0.3189, 0.7325], ["La", "4a", 0.4053, 0.2165, 0.2673], ["Mg", "4a", 0.2877, 0.0591, 0.888], ["Ge", "4a", 0.1557, 0.1588, 0.3906], ["Ge", "4a", 0.2372, 0.4353, 0.0528]]}}, "notes_on_the_results": {"notes": ["DFT reaches this structure both by itself and after a learned potential has taken the relaxation's first steps. No distortion of lower symmetry was looked for, except any that an order of spins or orbitals brings, so the crystal may be unstable against one.", "No lower state came from starting with parallel or opposed spins. The first, coarse run had moments, which died in the relaxation."]}, "run_times": {"relaxation_and_ground_state": ["The learned potential PET-MAD, first guess at the structure, which DFT may not use (14 atoms): 15 s on 4 vCPUs (AMD EPYC).", "r²SCAN single point, 3 runs (14 atoms): from 74 s (84 k-points, light settings) to 1.8 min (3×3×3 k-mesh, spin-polarised) on 4 vCPUs (Intel Xeon), summing to 4.4 min.", "r²SCAN single point, 12 runs (14 atoms): from 32 s (216 k-points) to 1.8 min (84 k-points, spin-polarised, light settings) on 16 vCPUs, summing to 12 min.", "r²SCAN relaxation, 3 runs (14 atoms): from 20 s (36 k-points, 4 steps) to 5.2 min (96 k-points, spin-polarised, 8 steps) on 16 vCPUs, summing to 6.7 min.", "r²SCAN single point with band energies (14 atoms, 120 k-points, bands at 167 k-points): 92 s on 16 vCPUs (Intel Xeon).", "Together these used 5.8 vCPU-hours."]}}